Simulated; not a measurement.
{"formula": "NaAg4F5", "space_group": "I4/m", "property": "relaxed structure and formation energy", "method": {"name": "r²SCAN", "program": "dft", "known_error": "On oxides and halides in our tests, it missed measured formation enthalpies by 0.07 eV per atom and volumes by 1% on average. Its competing phases and elements may have used any of our builds. Put on one zero, their energies agreed within 0.13 meV per atom in nine of ten, but about one magnetic run in fifty ended in another state."}, "notes": ["A learned potential took the relaxation's first steps, and DFT finished it. No distortion of lower symmetry was looked for, except any that an order of spins or orbitals brings, so the crystal may be unstable against one.", "The hull is built from a list of measured and predicted phases of these elements, in the same method. Most of those were relaxed by a learned potential and then loosely by DFT, which in a few left the potential's cell as it was.", "In our tests the cohesive energies of 22 transition metals missed by 0.4 eV per atom on average, and a compound carries its elements' errors in proportion.", "A label such as F1 counts that element's sites, in the structure's order.", "The formation energy is relative to bcc Na, fcc Ag and F₂ molecules.", "Our list of phases has no other structure of this formula, so none was compared.", "r²SCAN puts Cu's and Ag's filled d levels too high, so such a compound's gap is typically 1 to 2 eV too narrow, and can close."], "caution": "Some of these results are doubtful; see the notes after them.", "structure": {"cell": {"a": 7.597, "c": 4.75}, "sites": [["Na", "2a", 0, 0, 0], ["Ag", "8h", 0.1784, 0.4427, 0], ["F", "2b", 0, 0, 0.5], ["F", "8h", 0.1434, 0.7448, 0]], "relaxed_in": "r²SCAN", "before_relaxation": {"source": "a calculated one from the Alexandria database", "space_group": "I4/m", "cell": {"a": 7.725, "c": 4.908}, "sites": [["Na", "2a", 0, 0, 0], ["Ag", "8h", 0.1783, 0.4416, 0], ["F", "2b", 0, 0, 0.5], ["F", "8h", 0.1439, 0.7425, 0]]}}, "values": {"formation_energy_eV_per_atom": -1.511, "energy_above_hull_meV_per_atom": 7, "cohesive_energy_eV_per_atom": 3.21, "band_gap_eV": 0.69, "gap_is_direct": false, "least_direct_gap_eV": 0.76, "density_g_per_cm3": 6.66, "volume_Å3_per_atom": 13.71, "magnetic_order": "none", "dimensions_of_bonding": 3, "is_polar": false, "nearest_neighbours_Å": {"Na–F": 2.22, "Ag–F": 2.31}, "neighbours": {"Na": "6 F (4 at 2.22 and 2 at 2.37 Å) [NaF₆ octahedron]", "Ag": "6 F (5 at 2.31 to 2.51 and 1 at 2.83 Å) and 5 Ag (1 at 2.85 and 4 at 3.11 Å)", "F1": "2 Na at 2.37 Å and 4 Ag at 2.48 Å", "F2": "1 Na at 2.22 Å and 5 Ag (4 at 2.31 to 2.51 and 1 at 2.83 Å)"}, "shortest_distances_of_other_pairs_Å": {"Na–Ag": 3.43}, "lowest_mixture_of_other_formulas": [{"formula": "AgF", "space_group": "P6_3/mmc", "share_of_atoms": 0.6, "formation_energy_eV_per_atom": -1.159, "structure_is_from": "our own calculations"}, {"formula": "NaAgF2", "space_group": "P6_3/mmc", "share_of_atoms": 0.4, "formation_energy_eV_per_atom": -2.056, "structure_is_by_analogy": true}], "energy_above_that_mixture_meV_per_atom": 7}, "notes_on_the_results": {"notes": ["With a gap as narrow as this crystal's, r²SCAN can put the wrong valley lowest, as it does in Ge.", "Through its 6 F, Na shares edges with 12 Ag, and corners with 2 Na (Na–F–Na 180°) and 4 Ag. Through its 6 F, Ag shares edges with 3 Na and 9 Ag, and corners with 1 Na and 5 Ag (Ag–F–Ag 142 to 180°).", "The AgF in the mixture lies 20 meV per atom below a measured form, which is in space group Fm-3m (COD 9008598).", "The relaxed crystal is itself among the listed phases, one from Alexandria.", "No lower state came from starting with parallel or opposed spins.", "The band gap is indirect, from a point near k = (0.08, 0.08, 0.25) to Γ. The least direct gap lies at Γ. Here k is in the reciprocal axes of the conventional cell."]}, "run_times": {"relaxation_and_ground_state": ["The learned potential PET-MAD, first guess at the structure, which DFT may not use (10 atoms): 10 s on 4 vCPUs (AMD EPYC).", "r²SCAN single point, 6 runs (10 atoms): from 4 s (96 k-points, light settings) to 15 s (96 k-points, spin-polarised, light settings) on 4 vCPUs (Intel Xeon), summing to 56 s.", "r²SCAN single point (20 atoms, 96 k-points, spin-polarised, light settings): 29 s on 16 vCPUs (Intel Xeon).", "r²SCAN relaxation (10 atoms, 160 k-points, 6 steps): 17 s on 4 vCPUs (Intel Xeon Platinum 8488C).", "r²SCAN single point with band energies, 2 runs (10 atoms, 160 k-points): 6 s (bands at 20 k-points) and 18 s (bands at 126 k-points) on 4 vCPUs.", "Together these used 15 vCPU-minutes."]}}